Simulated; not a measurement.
{"fragment": "SiH2I2", "formula": "SiH2I2", "covered_by": "Si*, 12 in the cell, or 8.9 a nm²", "face": "Mo₃Si(110)", "about": "Part of a network of reactions for the thermal atomic layer deposition of Mo3Si on itself. The slab was cut from the crystal at rev-vdW-DF2's lattice (a = 4.891 Å), and is 6.7 Å thick, with its lowest 44% of atoms held and Si outermost. In rev-vdW-DF2 it had the lowest surface energy of 15 endings of 5 low-index faces that aren't polar, each in its smallest cell, at chemical potentials midway between those of the film's equilibria with its two neighbouring solids. In rev-vdW-DF2's tests of this slab with Cl, CO and an adatom, a finer k-mesh than the energies' moved an energy of adsorption by up to 0.008 eV (0.5%), a wider cell (where the site was the same) by 0.005 eV (0.3%), and more held layers by 0.05 eV (3.1%), where the percentages are of those energies' mean size.", "method": "Plane-wave PAW DFT in our DFT code. rev-vdW-DF2 made the structures and vibrations, from starts that learned potentials proposed, and r²SCAN+rVV10, optB88-vdW and RPBE are single points on those structures. optB88-vdW is close kin to rev-vdW-DF2, so their agreement shows little. RPBE has no dispersion, so it binds large fragments too weakly, to the slab and to each other. A star marks what is adsorbed. Energies are electronic, with no zero-point energy unless they say so. PET-MAD ran with D3 dispersion. The slab is Mo48Si24, with its lowest 32 atoms held, in a cell of 1.35 nm² by 25 Å, with a dipole correction. Its k-mesh is 2×2 shifted for structures and 3×3 shifted for energies, which are extrapolated from a Gaussian smearing of 0.2 eV. Each energy had a search for lower electronic states. rev-vdW-DF2's also tested for a magnet, and the other methods have spin only where it found one. In a bond or a structure the slab's atoms are marked (s) and the layer's (l), and z is from the slab's highest atom under the layer alone. Atoms count as bonded within 1.22 times the sum of their covalent radii plus 0.1 Å, and hollows of different stacking aren't told apart. Wavenumbers are with the slab held still, so by the reduced mass the stretch of a bond to one of its atoms is too low, by up to about half where that atom is much the lighter. The layer is held still too, so the stretch of a heavy atom's bond to one of its light atoms can be several times too low. The layer serves as the surface. Its atoms stay near their places in the lowest arrangement found in which all touch the slab, and none of the slab's moves by over about 1.8 Å. Each energy is taken against that layer alone. Whatever the equation names is added to the whole layer. Whether such a layer would form, or last at a process's temperature, isn't tested here.", "the_layer_alone_in_rev-vdW-DF2": {"copies_by_their_bonds": {"Si to 3 Mo and 2 Si": 6, "Si to 2 Mo and 2 Si": 4, "Si to 3 Mo and 1 Si": 2}, "contacts_of_bonding_length_between_copies": {"Si–Si": 9}}, "known_errors": ["Against 9 binding energies of H, O and small molecules on Ru, Rh and Ir, derived from measurements, the mean absolute error was 0.33 eV (29% of the mean size) in rev-vdW-DF2, 0.49 (43%) in r²SCAN+rVV10, 0.33 (29%) in optB88-vdW and 0.29 (25%) in RPBE. In rev-vdW-DF2, all of them were too strong. RPBE's error is mostly that of NH₃ and two alkanes, which it binds too weakly or not at all. In rev-vdW-DF2, 7 differences between them of over 0.2 eV (0.61 on average) were 25% off, and 100% had the right sign. So rev-vdW-DF2 missed our pass mark (0.2 eV and 25%, with differences under 50% off and 85% right in sign). Trends between faces are barely tested. No measured case had a halogen, a precursor or a large ligand, or was on Mo or a compound.", "That check is of clean faces. Among spectators only two values were checked, water's binding among O on Ru and CO's barrier to burning among O on Rh (with 0.44 of a layer, against the measured 0.5), and the mean absolute error was 0.18 eV (20% of the mean size) in rev-vdW-DF2, 0.33 (37%) in r²SCAN+rVV10, 0.18 (21%) in optB88-vdW and 0.27 (30%) in RPBE. These are too few for a pass.", "A lower arrangement may exist. A fragment that is no step's reactant has seldom had such a start.", "Of 161 random states and tops on covered faces, a search twice as long from another seed found one lower by over 0.1 eV for 29 (18%), by 1.12 eV at most, and only a higher one for 25. It found one for 1 of the 2 that had none.", "In 14 random cases with no spin in the narrower cells, VASP's r²SCAN+rVV10 gave the saddles' heights over their two ends within 0.008 eV of this program's on average (1.0% of their mean size), and 0.04 eV at worst."], "search": "The learned potential PET-MAD relaxed 112 starts, and then 64 changes to the lowest. The starts brought the free molecule down onto the layer, so a lower form may lie behind a barrier. Another learned potential relaxed the lowest again, with more starts. DFT relaxed 5 of the proposed structures.", "reaction": "SiH2I2(g) → SiH2I2*", "its_energy_eV": {"covered": {"rev-vdW-DF2": -0.65, "r²SCAN+rVV10": -0.64, "optB88-vdW": -0.76, "RPBE": 0.27, "range": "1.03 eV, 178% of their mean size (0.12 eV without RPBE)", "signs": "differ, but only by RPBE's"}, "clean": {"rev-vdW-DF2": -1.87, "r²SCAN+rVV10": -1.96, "optB88-vdW": -1.75, "RPBE": -0.91}}, "rise_from_the_clean_face_eV": {"rev-vdW-DF2": 1.23, "r²SCAN+rVV10": 1.32, "optB88-vdW": 0.99, "RPBE": 1.17, "range": "0.33 eV, 28% of their mean size (0.33 eV without RPBE)", "signs": "agree"}, "in_rev-vdW-DF2": {"bonded": "no bond to the slab", "bonded_on_the_clean_face": "Si to 2 Mo and 2 Si; H to 1 Mo (×2)", "bonds_to_the_slab_Å": "none, and the nearest contact is 3.42 Å", "own_bonds_Å": {"I1–Si2": 2.46, "Si2–H3": 1.49, "Si2–H4": 1.49, "Si2–I5": 2.46}, "bader_charge_e": -0.02, "bader_charges_e": {"I1": -0.5, "Si2": 2.23, "H3": -0.63, "H4": -0.62, "I5": -0.5}, "work_function_eV": {"the_layer_alone": 4.97, "with_it": 4.83}, "wavenumbers_cm-1": "12 14 21 31 33 58 80 302 365 466 630 740 889 2157 2186", "structure_Å": "I1 0.00 0.00 3.73; Si2 1.02 -2.08 4.56; H3 0.20 -3.22 4.05; H4 1.04 -2.04 6.04; I5 3.32 -2.39 3.75"}, "notes": ["SiH2I2* is bound differently on the clean face (Si to 2 Mo and 2 Si; H to 1 Mo (×2)), so the two faces' values are of unlike states."], "doubts": ["Some of these results are doubtful; see the notes after them."], "notes_on_the_results": {"doubts": ["In rev-vdW-DF2 2 of 5 starts of SiH2I2* on the clean face didn't stay as they were. The lowest of those became SiHI2* + H*, 0.04 eV below the given state, which may be short-lived.", "On PET-MAD 36 of 112 starts of SiH2I2* on the clean face broke up, so it may split as it lands. Its state is only the lowest that stayed whole."]}, "run_times": ["a search for a fragment's layers with the learned potential PET-MAD (104 atoms): 2,033 s on 16 vCPUs (AMD EPYC).", "anneals by molecular dynamics, and relaxations with a learned potential, and not DFT (84 atoms): 94 s on one shared H100.", "relaxations with a learned potential, and not DFT, 2 runs (84 to 89 atoms): 1 to 20 s each on one shared H100.", "rev-vdW-DF2 relaxation of a slab in our DFT code, 9 runs (84 to 89 atoms): 54 to 385 s each on 16 vCPUs (AMD EPYC, Intel Xeon).", "rev-vdW-DF2 single point on a slab in our DFT code, with a search for lower electronic states, 4 runs (84 to 89 atoms): 22 to 727 s each on 16 vCPUs (AMD EPYC, Intel Xeon).", "a search for a fragment's poses with the learned potential PET-MAD (89 atoms): 424 s on 16 vCPUs (AMD EPYC).", "r²SCAN+rVV10 single point on a slab in our DFT code, with a search for lower electronic states, 2 runs (84 to 89 atoms): 207 to 233 s each on 16 vCPUs (AMD EPYC, Intel Xeon).", "optB88-vdW single point on a slab in our DFT code, with a search for lower electronic states, 2 runs (84 to 89 atoms): 70 to 195 s each on 16 vCPUs (Intel Xeon).", "RPBE single point on a slab in our DFT code, with a search for lower electronic states, 2 runs (84 to 89 atoms): 38 to 61 s each on 16 vCPUs (AMD EPYC, Intel Xeon).", "rev-vdW-DF2 force constants of an adsorbate by finite differences in our DFT code (89 atoms): 1,372 s on 16 vCPUs (Intel Xeon)."]}